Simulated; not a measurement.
{"formula": "TiSi2", "space_group": "P6_222", "property": "shifts of the vibrations at Γ with pressure", "method": {"name": "harmonic modes at Γ, from force constants by perturbation theory in r²SCAN, in cells with 2% less and more volume, with the shape and atoms relaxed", "program": "The DFT code, with our own scripts for the modes and their slopes", "known_error": "In our only test on a metal, Sb, the slope was nearly twice the measured one, while in 14 insulators without moments, half of 62 measured slopes, all under 10 cm⁻¹ per GPa, were met within 0.4."}, "notes": ["A Grüneisen parameter is −d ln ν/d ln V, and a slope is that times the frequency over the bulk modulus, both at zero pressure and 0 K.", "In our tests, two codes' Grüneisen parameters differed by up to 0.15 for lines above 170 cm⁻¹, and mostly by up to 0.4 for those from 90 to 150, and none under 90 was compared. For a line near 90 cm⁻¹ that pressure softens fast, they were −5.9 and −4.4.", "In our tests on 20 non-magnetic metals in r²SCAN, 1.5 times the k-points along each axis changed the highest line's Grüneisen parameter by 3% or less in 18, and by 10 and 14% in the other two.", "The k-points can move a metal's low modes far: in our tests a denser mesh raised one by half in one metal, and made a large imaginary one real in another."], "caution": "Some of these results are doubtful; see the notes after them.", "structure": {"cell": {"a": 4.708, "c": 6.555}, "sites": [["Ti", "3c", 0.5, 0, 0], ["Si", "6i", 0.1615, 0.323, 0]], "relaxed_in": "r²SCAN", "starting_structure": "a calculated one from the Materials Cloud three-dimensional crystals database, as copied in the data set Massive Atomic Diversity"}, "values": {"highest_mode_slope_cm-1_per_GPa": 4.3, "highest_mode_gruneisen_parameter": 1.65, "least_gruneisen_parameter_of_modes_from_50_cm-1": 0.0, "modes": [{"frequency_cm-1": 150, "symmetry": "B2", "allowed_in": "neither Raman nor infrared", "gruneisen_parameter": 0.0, "slope_cm-1_per_GPa": 0.0, "kinetic_energy_and_motion": "Si 55%, Ti 45%"}, {"frequency_cm-1": 210, "symmetry": "E1", "allowed_in": "Raman and infrared", "gruneisen_parameter": 1.01, "slope_cm-1_per_GPa": 1.4, "kinetic_energy_and_motion": "Si 70%, Ti 30%"}, {"frequency_cm-1": 231, "symmetry": "A2", "allowed_in": "infrared", "gruneisen_parameter": 2.13, "slope_cm-1_per_GPa": 3.3, "kinetic_energy_and_motion": "Si 88%; stretches Si–Si and Ti–Si"}, {"frequency_cm-1": 242, "symmetry": "E2", "allowed_in": "Raman", "gruneisen_parameter": 1.89, "slope_cm-1_per_GPa": 3.0, "kinetic_energy_and_motion": "Si 76%, Ti 24%; stretches Si–Si and Ti–Si"}, {"frequency_cm-1": 248, "symmetry": "B1", "allowed_in": "neither Raman nor infrared", "gruneisen_parameter": 1.66, "slope_cm-1_per_GPa": 2.7, "kinetic_energy_and_motion": "Si 66%, Ti 34%; stretches Si–Si"}, {"frequency_cm-1": 249, "symmetry": "E1", "allowed_in": "Raman and infrared", "gruneisen_parameter": 1.43, "slope_cm-1_per_GPa": 2.4, "kinetic_energy_and_motion": "Si 82%, Ti 18%"}, {"frequency_cm-1": 282, "symmetry": "B2", "allowed_in": "neither Raman nor infrared", "gruneisen_parameter": 2.19, "slope_cm-1_per_GPa": 4.1, "kinetic_energy_and_motion": "Ti 55%, Si 45%; stretches Ti–Si"}, {"frequency_cm-1": 285, "symmetry": "E2", "allowed_in": "Raman", "gruneisen_parameter": 1.8, "slope_cm-1_per_GPa": 3.4, "kinetic_energy_and_motion": "Si 55%, Ti 45%"}, {"frequency_cm-1": 301, "symmetry": "B1", "allowed_in": "neither Raman nor infrared", "gruneisen_parameter": 1.62, "slope_cm-1_per_GPa": 3.2, "kinetic_energy_and_motion": "Si 77%, Ti 23%; stretches Ti–Si"}, {"frequency_cm-1": 302, "symmetry": "E1", "allowed_in": "Raman and infrared", "gruneisen_parameter": 1.82, "slope_cm-1_per_GPa": 3.7, "kinetic_energy_and_motion": "Ti 66%, Si 34%; stretches Ti–Si"}, {"frequency_cm-1": 314, "symmetry": "A1", "allowed_in": "Raman", "gruneisen_parameter": 1.88, "slope_cm-1_per_GPa": 3.9, "kinetic_energy_and_motion": "Si 100%; stretches Si–Si and Ti–Si"}, {"frequency_cm-1": 332, "symmetry": "E2", "allowed_in": "Raman", "gruneisen_parameter": 1.85, "slope_cm-1_per_GPa": 4.1, "kinetic_energy_and_motion": "Si 88%; stretches Si–Si"}, {"frequency_cm-1": 363, "symmetry": "E1", "allowed_in": "Raman and infrared", "gruneisen_parameter": 1.69, "slope_cm-1_per_GPa": 4.1, "kinetic_energy_and_motion": "Si 60%, Ti 40%; stretches Ti–Si"}, {"frequency_cm-1": 366, "symmetry": "B1", "allowed_in": "neither Raman nor infrared", "gruneisen_parameter": 1.73, "slope_cm-1_per_GPa": 4.2, "kinetic_energy_and_motion": "Si 57%, Ti 43%; stretches Ti–Si"}, {"frequency_cm-1": 383, "symmetry": "E2", "allowed_in": "Raman", "gruneisen_parameter": 1.59, "slope_cm-1_per_GPa": 4.0, "kinetic_energy_and_motion": "Si 81%, Ti 19%"}, {"frequency_cm-1": 394, "symmetry": "A2", "allowed_in": "infrared", "gruneisen_parameter": 1.65, "slope_cm-1_per_GPa": 4.3, "kinetic_energy_and_motion": "Si 58%, Ti 42%; stretches Ti–Si"}], "bulk_modulus_GPa": 150, "percent_change_of_axes_for_1_percent_of_volume": {"a": 0.36, "c": 0.29}}, "measured": ["Measured on TiSi2 (Fddd): bulk modulus 148.9 GPa (single crystal, Hill average of Nakamura's measured elastic constants)."], "ground_state": {"method": "r²SCAN", "program": "dft", "energy_above_hull_meV_per_atom": 38, "magnetic_order": "none"}, "notes_on_the_results": {"notes": ["If it's really a metal, free electrons largely hide the infrared lines.", "A separate calculation of its harmonic spectrum, by frozen waves, found no imaginary mode at its own wavevectors.", "The remaining notes are on the crystal's structure and ground state.", "The crystal lies 38 meV per atom above another structure of this formula, one from the Materials Project in space group Cmcm.", "Another structure of this formula, a measured one (COD 1532210) in space group Fddd, lies 15 meV per atom below the crystal."]}, "run_times": {"this_property": ["r²SCAN relaxation in a fixed cell, 5 runs (9 atoms, 968 k-points): from 7 s (1 step) to 11 s (3 steps) on 16 vCPUs (AMD EPYC), summing to 42 s.", "r²SCAN DFPT Γ-point phonons with their ground state, 3 runs (9 atoms, 968 k-points): 3.6 to 4.1 min each on 16 vCPUs (AMD EPYC), summing to 11 min.", "Together these used 3.2 vCPU-hours."]}}